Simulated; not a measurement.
{"formula": "NbMn2Rh3", "space_group": "Cmmm", "property": "Bader charges", "method": {"name": "r²SCAN, with Bader's analysis of the density", "program": "our DFT code", "known_error": "In our tests on over 100 crystals, our DFT code's and VASP's mean charges of an element differed by 0.01 e in the median, and by about 0.3 e at most, in perchlorates, where our DFT code's match a calculation with all the electrons."}, "notes": ["A Bader charge is not an oxidation state: in a salt it's usually smaller, and in an alloy it also counts how the atoms share the space.", "Our own script averages the atoms' charges, and gives any maximum of the density on a bond between two like atoms of a non-metal or metalloid to those atoms.", "Electrons between the atoms, as in an electride, count as an atom's unless the density has a maximum there.", "The remaining notes are on the crystal's structure and ground state.", "r²SCAN can give a metal moments that are too large, or that the real one lacks, and can choose the wrong order.", "r²SCAN's large moments on Mn made several metals' volumes over 5% too large in our tests."], "values": {"mean_charges_e": {"Nb": 1.4, "Mn": 0.77, "Rh": -0.98}, "mean_basin_volumes_Å3": {"Nb": 12.5, "Mn": 11.0, "Rh": 18.1}}, "structure": {"cell": {"a": 4.397, "b": 13.175, "c": 6.145}, "sites": [["Nb", "4i", 0, 0.34, 0], ["Mn", "2a", 0, 0, 0], ["Mn", "2d", 0, 0, 0.5], ["Mn", "4j", 0, 0.3324, 0.5], ["Rh", "4l", 0, 0.5, 0.2536], ["Rh", "8n", 0, 0.1687, 0.2467]], "relaxed_in": "r²SCAN", "starting_structure": "a calculated one from the Alexandria database"}, "ground_state": {"method": "r²SCAN", "program": "our DFT code", "energy_above_hull_meV_per_atom": 0, "magnetic_order": "ferromagnetic"}, "run_times": {"this_property": ["Our DFT code, r²SCAN single point with Bader charges (12 atoms, 576 k-points, spin-polarised): 1.7 min on 16 vCPUs (Intel Xeon)."]}}